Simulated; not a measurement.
{"formula": "Ca4BiO(PO4)3", "space_group": "P2_1/m", "property": "spin–orbit splittings at the band edges", "method": {"name": "r²SCAN with spin–orbit coupling", "program": "dft", "known_error": "In our tests on 11 semiconductors with no atom heavier than tellurium, r²SCAN's split-off energies were typically 5% under the measured ones (in Carrier and Wei, arXiv:cond-mat/0403409), while its gaps are usually too narrow, and its spin splittings have had only one test against measurement (Sakano et al., arXiv:1205.3005)."}, "notes": ["The bands, and so the gap, were made self-consistent with spin–orbit coupling, with no atom moved.", "The crystal has an inversion, which with time reversal keeps every level twofold, so no band's spins are split.", "Coordinates of k are in the reciprocal axes of the conventional cell.", "The remaining notes are on the crystal's structure and ground state.", "With spin–orbit coupling a gap in r²SCAN is usually too narrow, so it needn't be nearer the real one than the gap without."], "caution": "The crystal's structure or ground state is in some doubt; see the notes after the results.", "structure": {"cell": {"a": 9.425, "b": 6.919, "c": 9.451, "beta": 119.77}, "sites": [["Ca", "2e", 0.0004, 0.25, 0.2648], ["Ca", "2e", 0.7553, 0.25, 0.503], ["Ca", "4f", 0.3374, 0.5022, 0.1692], ["Bi", "2e", 0.2165, 0.25, 0.7171], ["P", "2e", 0.0293, 0.25, 0.9032], ["P", "2e", 0.3732, 0.25, 0.4671], ["P", "2e", 0.5987, 0.25, 0.1303], ["O", "2e", 0.122, 0.25, 0.0903], ["O", "2e", 0.4102, 0.25, 0.0406], ["O", "2e", 0.4642, 0.25, 0.3691], ["O", "2e", 0.4966, 0.25, 0.6507], ["O", "2e", 0.6673, 0.25, 0.0132], ["O", "2e", 0.8442, 0.25, 0.8318], ["O", "2e", 0.9963, 0.25, 0.5033], ["O", "4f", 0.0856, 0.0719, 0.843], ["O", "4f", 0.2616, 0.0706, 0.4164], ["O", "4f", 0.3426, 0.5718, 0.7563]], "relaxed_in": "r²SCAN", "starting_structure": "a guess, made by putting other elements into another crystal's structure, and relaxing or resizing it with learned potentials"}, "values": {"r²SCAN_gap_without_the_coupling_eV": 4.52, "r²SCAN_gap_with_the_coupling_eV": 3.89, "valence_top_at": "near k = (0, 0.4, 0.5)", "conduction_bottom_at": "near k = (0.5, 0.33, −0.5)", "valence_spin_splitting_meV": 0, "valence_spin_splitting_coefficient_α_eV_Å": 0, "conduction_spin_splitting_meV": 0, "conduction_spin_splitting_coefficient_α_eV_Å": 0}, "ground_state": {"method": "r²SCAN", "program": "dft", "energy_above_hull_meV_per_atom": 1, "magnetic_order": "none"}, "notes_on_the_results": {"notes": ["Without the coupling, the conduction edge at the zone-boundary point k = (0.5, 0, −0.5) has three levels within 793 meV. With it, the second pair of levels there lies 238 meV higher than the first, and the third 1.54 eV higher. The closest fit to one threefold level has a split-off energy of 1.30 eV, with the reverse of the coupling's sign in p orbitals. That doesn't count as a value, since levels so far apart may be unrelated, and fit by chance.", "Without the coupling, the valence edge isn't a threefold level that lies clear of the other bands, so it gets no split-off energy.", "The remaining notes are on the crystal's structure and ground state.", "The ground state's band edges weren't searched for again with spin–orbit coupling, so its gap with that may be too wide.", "Without spin–orbit coupling, a wide gap in r²SCAN of an oxide of Bi is typically within about 10% of the measured edge of absorption."]}, "run_times": {"this_property": ["r²SCAN+SOC single point with band energies (42 atoms, 24 k-points, with a search for the band edges over many further k-points): 43 s on 16 vCPUs (AMD EPYC)."]}}